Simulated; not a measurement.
{"formula": "Ga4TiO8", "space_group": "C2/m", "property": "point defect", "of": {"defect": "Ga vacancy", "site": ["Ga", "4i", 0.4642, 0, 0.2877]}, "method": {"name": "r²SCAN supercell at one k-point, searched from several starting structures in PBEsol, corrected for its size, and set against HSE06's band edges", "program": "VASP 6.6.1, with our DFT code for the band edges and the permittivity, and pydefect 0.10.1 for the correction", "known_error": "This sort of defect wasn't checked systematically, but donors' levels deeper than 0.1 eV were 0.4 eV from measured ones on average, and anion vacancies' 0.6 eV, and localised holes were up to 0.8 eV too deep; formation energies were 0.5 eV off for Schottky and Frenkel pairs, nearly all in halides, and a like calculation of neutral oxygen vacancies was 0.8 eV off."}, "notes": ["At a charge of −1 or above, the vacancy's holes can bond the anions around it in many ways. So further starting structures brought those anions together, or moved one towards the empty site. The most promising new structures, if any, were also relaxed in r²SCAN, and count where it finds them clearly lower. A still lower one isn't ruled out.", "Only the nearest neighbours are listed, so longer bonds may be left out. In such a compound of Ti, HSE06's gap may be too wide as well as too narrow, and the levels' depths err with it. The edges' error also passes into the formation energies of charged states, and of those with a shallow or localised carrier.", "The remaining notes are on the crystal's structure and ground state.", "The gap in r²SCAN is typically 20 to 30% too narrow, by our tests."], "caution": "Some of these results are doubtful; see the notes after them.", "values": {"host_band_gap_eV": 4.26, "stable_charges": null, "transition_levels": [{"charges": "-1/-2", "above_valence_band_eV": null, "below_conduction_band_eV": null}, {"charges": "-2/-3", "above_valence_band_eV": 1.51, "below_conduction_band_eV": 2.75, "kind": "hole localised at the defect"}], "formation_energy_with_fermi_level_at_valence_band_top_eV": {"+3": 1.85, "+2": 2.65, "-1": null, "-2": 7.94, "-3": 9.46}, "formation_energy_with_fermi_level_in_mid_gap_eV": 3.07, "growth_for_these_energies": {"favours_the_defect": "most", "chemical_potentials_from_elements_at_0_K_eV": {"Ga": -3.57}, "in_equilibrium_with": ["O₂ gas at 1000 K and 1 bar", "solid Ga₂O₃ from the Materials Project"]}, "opposite_growth": {"chemical_potentials_from_elements_at_0_K_eV": {"Ga": -0.18}, "in_equilibrium_with": ["solid Ga₂O₃ from the Materials Project", "solid GaO from our own calculations"], "adds_to_formation_energy_eV": 3.39}, "unpaired_electrons": {"-2": 1, "-3": 0}, "capture_of_a_carrier": {"charge_before": -2, "captures": "electron", "zero_phonon_line_eV": 2.75, "relaxation_energy_eV": 1.27, "mean_phonon_energy_meV": 56, "huang_rhys_factor": 22.5, "classical_barrier_to_nonradiative_capture_eV": 0.43, "emission_peak_if_radiative_eV": 1.48, "emission_width_at_300_K_eV": 0.7}}, "structure": {"cell": {"a": 12.234, "b": 3.023, "c": 9.495, "beta": 124.29}, "sites": [["Ga", "4i", 0.2402, 0, 0.6362], ["Ga", "4i", 0.4642, 0, 0.2877], ["Ti", "2a", 0, 0, 0], ["O", "4i", 0.1076, 0, 0.6891], ["O", "4i", 0.1657, 0, 0.2202], ["O", "4i", 0.3547, 0, 0.5406], ["O", "4i", 0.4428, 0, 0.0794]], "relaxed_in": "r²SCAN", "starting_structure": "a calculated one from the Materials Project"}, "ground_state": {"method": "r²SCAN", "program": "our DFT code", "energy_above_hull_meV_per_atom": 5, "magnetic_order": "none"}, "notes_on_the_results": {"notes": ["Charges from +3 to −3 were calculated, in a supercell of 65 atoms whose images lie 9.5 Å apart. There, at one mean-value k-point, away from Γ, VASP relaxed 52 defect structures with PBEsol, and then, with r²SCAN, the best at each charge that the defect held. A relaxation stops, often at its first step in the second functional, once it is predicted to gain under 4 meV more in the first or 8 meV in the second, and that gain is counted. One that runs out of steps may have up to 50 meV left. The size correction (after Kumagai and Oba) uses a static permittivity of 10 to 79 by axis. Of two sites it is on the one that is lowest at a charge of −3, by 2.18 eV in PBEsol. Its other charges were started only there, and on another site its levels may differ.", "Aligned by the mean electrostatic potential, HSE06's valence-band top lies 0.79 eV below r²SCAN's, and its conduction-band bottom 0.51 eV above r²SCAN's, whose gap is 2.97 eV with the supercell's settings. Unless it is said below, a deep level stays put while those edges move, so its depth changes by that edge's shift.", "The level (−1/−2) isn't given: a further hole may well be held like the one before it, but this method can't show how deeply. At the level (−2/−3) the hole is localised on a pair of O that were 2.73 Å apart. Its energy is taken from the orbital that it empties, in the distorted cell with that orbital filled, since r²SCAN would spread it out, and moves with the valence-band top from r²SCAN to HSE06.", "At a charge of −3, one Ga atom nearby moves 1.8 Å, to lie between two empty sites, and then has 6 O at 1.98 to 2.02 Å. At a charge of +2, with one unpaired electron and 80% of the atoms' spin on two O, one O atom nearby moves 2.0 Å, into the empty site, and then has 2 O at 1.44 Å. At a charge of +3, one O atom nearby moves 2.4 Å, into the empty site, and then has 2 O at 1.43 to 1.47 Å, while one other O atom moves 2.1 Å, and 4 atoms have between them formed 3 O–O bonds of 1.43 to 1.47 Å. At a charge of −2 the defect has the localised hole. It is shared by two O, which close from 2.73 to 2.37 Å and hold 46% and 43% of its orbital.", "These energies put the crystal 5 meV per atom above its competing phases of other formulas, which is within the functional's error, so it is taken as level with them, which narrows the chemical potentials' range or fixes them.", "At a charge of −2 the defect can capture an electron from the conduction-band bottom, which frees 2.75 eV. The atoms then move, by 2.3 amu^½ Å in mass-weighted distance, and give 1.27 eV to phonons, so the emission peaks at 1.48 eV. Of that relaxation, 0.37 eV is the correction for the cell's size, mostly for the ions' polarisation beyond it. The motion and its forces are only those within the cell. By the forces that set off that motion, the phonons' mean energy is 56 meV, and so the Huang–Rhys factor is 23. That makes the band 0.63 eV wide at half its height in the cold, and 0.70 eV at 300 K. The two states' parabolas cross 0.43 eV up, which is the classical barrier to capture without light. Any error in HSE06's gap passes into these energies. Stiff modes rule the phonons' mean energy, so the Huang–Rhys factor is a lower bound. The electron is taken from its band's edge, though by this method it first traps itself in this crystal, by 0.54 eV, which would lower the zero-phonon line by as much. In our tests in GaN, this method's emission peaks were 0.15 to 0.9 eV too low.", "These further numbers aren't settled. A state at a charge of −1 isn't counted, since this method can't put a further, loosely held hole on the same footing as the trapped first one. If it is counted, then by r²SCAN's own states, at +3, +2, +1, 0, −1, −2 and −3, without the trapped one, (+2/−3) lies 1.36 eV above the valence-band top, and the metastable (−1/−2) lies 1.45 eV above the valence-band top. A carrier in a wide orbital is counted from its band edge there, and moves with it from r²SCAN to HSE06. The energy of so spread a hole depends on the cell. At its one k-point, the perfect crystal's highest filled level lies 0.08 eV below the valence-band top.", "By this method a hole also traps itself in the perfect crystal, by 0.85 eV, so no more than the rest of its depth binds it to the defect. Whether a charge more positive than −1 is stable isn't known, since that turns on an energy that this method can't give.", "These numbers aren't settled, and are only for information. The charges that came out stable are +3, +2, −2 and −3. With the Fermi level at the valence-band top, the formation energy came out at 4.07 eV at a charge of +1, 5.84 eV at 0 and 7.74 eV or less at −1. A bound isn't a run's energy, but that of the next charge with a weakly bound carrier added. Counted from the valence-band top, the runs put the level (+3/+2) at 0.80 eV and the level (+2/−2) at 1.32 eV.", "O₂ is taken as no richer than at 1000 K and 1 bar, and all else is at 0 K. With the Fermi level less than 1.11 eV below the conduction-band bottom its energy is below zero, so it would form until it had pushed the Fermi level back."]}, "run_times": {"this_property": ["Our DFT code, r²SCAN single point (13 atoms, 81 k-points): 9 s on 4 vCPUs (AMD EPYC).", "Our DFT code, HSE06 single point with band energies (13 atoms, 81 k-points, bands at 1 k-point): 51 s on 16 vCPUs (AMD EPYC).", "Our DFT code, r²SCAN single point with band energies (13 atoms, 135 k-points, bands at 4 k-points): 10 s on 4 vCPUs (AMD EPYC).", "Our DFT code, r²SCAN DFPT Γ-point phonons, permittivity and Born charges with their ground state (13 atoms, 81 k-points, further k-points of its own for the field's response): 31 s on 16 vCPUs (AMD EPYC).", "Our DFT code, r²SCAN DFPT Γ-point phonons with their ground state (13 atoms, 240 k-points): 30 s on 16 vCPUs (AMD EPYC).", "pydefect, finite-size charge corrections, 65 runs: 2 to 4 s each on 4 vCPUs (AMD EPYC), summing to 3.1 min.", "Its runs, timed or not, include those on the perfect crystal, and any on an element, but not those behind its hull of competing phases."]}}